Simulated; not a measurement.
{"formula": "HfCoPdZn", "space_group": "F-43m", "property": "magnetic ordering temperature, exchange couplings and magnons", "method": {"name": "r²SCAN linear response, with a classical Monte Carlo", "program": "The DFT code and UppASD 6.0.2"}, "notes": ["The spins are turned slightly, with all the electrons free to relax, and the energy is mapped on E = −Σ J e·e over pairs of unit vectors, so a positive J favours parallel spins.", "The Curie–Weiss temperature is much rougher than an ordering temperature, and can have the wrong sign where couplings compete.", "A coupling's neighbours are the number of such pairs that an atom of its first site has, on average.", "The values leave out spin–orbit coupling.", "The remaining notes are on the crystal's structure and ground state.", "r²SCAN puts the magnetic metals Cr, Fe and Co too low in energy beside many of their compounds, so one that has been made can seem unstable, most of all where that element is among its competing phases.", "r²SCAN can give a metal moments that are too large, or that the real one lacks, and can choose the wrong order."], "caution": "Some of these results are doubtful; see the notes after them.", "structure": {"cell": {"a": 6.209}, "sites": [["Hf", "4a", 0, 0, 0], ["Co", "4c", 0.25, 0.25, 0.25], ["Pd", "4d", 0.75, 0.75, 0.75], ["Zn", "4b", 0.5, 0.5, 0.5]], "relaxed_in": "r²SCAN", "starting_structure": "a calculated one from the Alexandria database"}, "values": {"neel_temperature_K": 427, "mean_field_temperature_K": 570, "curie_weiss_temperature_K": 165, "model_keeps_the_order": true, "magnon_bandwidth_meV": 422, "fastest_magnon_speed_km_per_s": 86, "mean_spins_with_what_they_induce_μB": {"Co": 1.19}, "chief_couplings": [{"pair": "Co–Co", "distance_Å": 4.39, "neighbours": 12, "spins": "67% opposed", "J_meV": -6.5}, {"pair": "Co–Co", "distance_Å": 6.21, "neighbours": 6, "spins": "parallel", "J_meV": 19.0}, {"pair": "Co–Co", "distance_Å": 8.78, "neighbours": 8, "spins": "parallel", "J_meV": 1.0}, {"pair": "Co–Co", "distance_Å": 8.78, "neighbours": 4, "spins": "parallel", "J_meV": 0.2}, {"pair": "Co–Co", "distance_Å": 9.82, "neighbours": 24, "spins": "67% opposed", "J_meV": {"from": -0.22, "to": -0.15}}]}, "ground_state": {"method": "r²SCAN", "program": "dft", "energy_above_hull_meV_per_atom": 47, "magnetic_order": "antiferromagnetic"}, "notes_on_the_results": {"notes": ["In this calculation it is a metal.", "All of one atom's couplings add up to: Co +146 meV. In such a sum each counts as positive where it favours this order. The model fades them out between 12 and 24 Å, and each sum is of the faded ones, though the chief couplings are given whole. In the model, parallel spins lie 52 meV per spin above this order, with the structure held.", "This order isn't quite stable in the model, but cooling it in UppASD finds nothing that is lower by a thousandth of its energy. But the DFT code, with all the couplings that its k-mesh gives and none faded out, warned that the order is unstable. So it is doubtful that the order holds, though the model keeps it.", "Moments this small change their size as they turn, which the model leaves out, so the temperatures may be wrong by a factor of two or more.", "The magnons are from linear spin-wave theory without anisotropy. The higher magnons would be broadened by the electrons' spin flips. The model holds these small moments at a fixed size, so its magnons may be far off.", "The response is on a k-mesh of 864 points, with a smearing of 0.1 eV.", "A metal's distant couplings converge slowly. In our test on 142 metals of up to 16 atoms, by the force theorem, a k-mesh 1.5 times as fine, with the couplings faded out by 36 Å, changed the mean-field temperature by a median 1%. It changed those stiffnesses and magnon speeds that we would give as values by a median 3%, and one in ten by over 14%, and it reversed the order's stability against small turns in 9 of the metals.", "The remaining notes are on the crystal's structure and ground state.", "The crystal's relaxation moved far from the starting structure.", "The crystal's relaxation began in space group I-4m2 with 4 atoms in the primitive cell, and ended within 0.03 Å of the higher symmetry of space group F-43m."]}, "run_times": {"this_property": ["r²SCAN single point (8 atoms, 108 k-points, spin-polarised, light settings): 20 s on 4 vCPUs (Intel Xeon).", "r²SCAN single point with exchange couplings (8 atoms, 864 k-points, spin-polarised): 14 min on 8 vCPUs (Intel Xeon).", "UppASD, classical Heisenberg Monte Carlo temperature scan with the model's ground state and spin waves (2 spins and 958 couplings per cell, supercells of some thousands of spins): 7.5 min on 2 vCPUs (AMD EPYC).", "Together these used 2.1 vCPU-hours."]}}